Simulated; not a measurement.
{"material": "I4₁md NbAs(001) on I4/mcm Ir₃Si(001)", "family": "joints between two conductors", "design": {"substrate": "Ir3Si", "film": "NbAs", "fit": 1}, "method": "One abrupt interface between two stoichiometric slabs in vacuum, at 0 K, with the film strained to the substrate. Indices are on the axes of each space group's standard setting. Each crystal was relaxed beforehand in r²SCAN+rVV10 in VASP. The learned potential PET-MAD ranked its faces and endings, and with D3 chose the arrangement, and but for magnetic metals and some other magnets set the film's thinning and inner displacements and each slab's far face, which DFT holds as they are. On earlier builds of our DFT code (PAW, 480 eV, dipole correction), r²SCAN+rVV10 first relaxed up to 6 Å on each side of the interface, and the same atoms of each slab alone, for up to three pairs of endings. The reported pair is the one that then had the highest work of separation less the cost of its two cuts, which is the potential's less what the bare slabs gain in DFT. The (001) of NbAs is cut with its metal outermost. Wherever its bare slab's outer plane isn't yet wholly of As, the method starts that slab again with its outer bilayer slid and turned over, so that each Nb lies over an atom of As in the next bilayer, and each As over one of Nb. The film is then joined to the substrate again. PET-MAD, with D3, tries 48 placings of the two relaxed slabs as rigid bodies, and r²SCAN+rVV10 relaxes the best. That cell ends 1.06 J/m² above the first, so the first is reported. In the reported joined cell, NbAs's outer plane is still wholly of Nb. The other bare slab is the search's own, and may not be its lowest.", "check_against_measurements": {"summary": "The works were compared with published values for 30 pairs. The 6 pairs of solid elements, whose values rest on estimated surface energies, were 0.27 J/m² off (root mean square), but the 24 of a metal on a carbide, nitride or boride, mostly measured as liquid drops and then raised by 28% (the median by which the solid metals' calculated surface energies exceed their liquids' measured surface tensions), were 1.3 J/m² too high on average, and their differences hardly beat predicting none (1.15 against 1.26 J/m²). The work functions of 41 faces, nearly all of elements, were 0.31 eV off, and 0.11 eV too low on average. Works between other compounds, and the distance, are unchecked. About a fifth of the library was added after this comparison: most of its magnets, ordered alloys and semimetals, every crystal of over 24 atoms, and those with Pr, Nd or a noble gas.", "properties": {"work of separation": {"bar": "missed, with an error in a change of 1.18 J/m², against a bar of 0.45 and 1.44 for predicting no change", "least_change_taken_as_resolved": "1.45 J/m²"}, "contact potential": {"bar": "missed, with an error in a change of 0.41 eV, against a bar of 0.30 and 0.82 for predicting no change", "least_change_taken_as_resolved": "0.45 eV"}}}, "warnings": ["Nothing tests how far the two crystals would react in time, or whether this interface could be grown. Other faces, endings or oxygen contents can give very different values."], "caution": "Some of these results are doubtful; see the notes after them.", "substrate": {"formula": "Ir3Si", "space_group": "I4/mcm", "lattice_lengths_A": [5.228, 5.228, 7.962], "face": "(001)", "cells_in_the_ending": 1, "outer_planes_before_relaxing": "Ir₄, Ir₂Si₂ at 2.0 Å", "on_the_relaxed_bare_face": "each element's outermost atom lies at a depth of 0.0 Å for Ir and 1.9 Å for Si", "bare_work_function_eV": 5.35}, "film": {"formula": "NbAs", "space_group": "I4_1md", "lattice_lengths_A": [3.454, 3.454, 11.718], "face": "(001)", "cells_in_the_ending": 1, "outer_planes_before_relaxing": "Nb, As at 1.0 Å, Nb at 2.9 Å", "on_the_relaxed_bare_face": "each element's outermost atom lies at a depth of 0.0 Å for As and 1.1 Å for Nb", "note": "The lattice lengths are the unstrained crystal's, and the bare levels the strained film's.", "bare_work_function_eV": 4.38}, "fit": "5 cells of NbAs(001) on 2 of Ir₃Si(001), with [120] along [110], in 54.7 Å² and 88 atoms; the film is strained by −4.3% and −4.3% in the plane and +4.8% along its normal", "values": {"work_of_separation_J_per_m2": 4.18, "shortest_distance_across_A": 2.59, "contact_potential_eV": -0.96}, "standard_errors": {}, "definitions": {"work_of_separation_J_per_m2": "The energy to part the interface into two relaxed slabs, with the film still strained.", "shortest_distance_across_A": "The shortest distance between an atom of the substrate and one of the film.", "contact_potential_eV": "The film's work function less the substrate's, on the bare faces that join."}, "search": ["the learned potential PET-MAD, with D3's dispersion, relaxed 32 placings of 2 pairs of endings, and has a work of separation of 6.09 J/m² for this one, against its own bare slabs", "Ir₃Si ends, before relaxing and in one cell of its face, in Ir₄, Ir₂Si₂ at 2.0 Å", "NbAs ends, before relaxing and in one cell of its face, in Nb, As at 1.0 Å, Nb at 2.9 Å"], "other_endings": ["ranked 1.28 J/m² behind, before the first pair was started again, was the pair with Ir₃Si ending in Ir₂Si₂, Ir₄ at 2.0 Å", "only the first pair of endings was started again, so the others' values aren't given"], "bonding": "shortest distance across 2.59 Å (Nb–Ir, the film's atom first); contacts within 1.17 times their covalent radii and 0.7 Å of both atoms' shortest: Nb–Ir 29.3 per nm² at 2.59–2.97 Å", "structure": {"cell_A": [[5.228, 5.228, 0.0], [-5.228, 5.228, 0.0], [0.0, 0.0, 35.84]], "symbols": "Ir Ir Si Si Ir Ir Ir Ir Ir Ir Si Si Ir Ir Ir Ir Ir Ir Si Si Ir Ir Ir Ir Ir Ir Si Si Ir Ir Ir Ir Ir Ir Si Si Ir Ir Ir Ir Ir Ir Si Si Ir Ir Ir Ir As Nb As Nb As Nb As Nb As Nb As Nb As Nb As Nb As Nb As Nb As Nb As Nb As Nb As Nb As Nb As Nb As Nb As Nb As Nb As Nb", "substrate_atoms": 48, "positions_from_the_learned_potential_A": [[-2.61, 7.84, 6.74], [-0.0, 10.45, 6.74], [-2.61, 5.23, 6.71], [0.0, 2.61, 6.71], [-0.98, 6.86, 8.72], [0.98, 3.59, 8.72], [3.59, 4.24, 8.72], [-3.59, 6.21, 8.72], [-5.22, 5.23, 10.69], [-2.61, 7.84, 10.69], [-0.0, 2.61, 10.7], [-2.62, 5.23, 10.69], [1.64, 4.25, 12.68], [-1.64, 6.21, 12.68], [0.98, 1.64, 12.68], [-0.98, 8.82, 12.68], [-2.61, 7.84, 14.69], [5.23, 5.23, 14.69], [-2.59, 5.19, 14.64], [-0.04, 2.58, 14.64], [-0.96, 6.91, 16.68], [0.96, 3.55, 16.68], [3.55, 4.27, 16.68], [-3.55, 6.19, 16.68], [-2.61, 2.61, 6.74], [-0.0, 5.22, 6.74], [2.62, 5.23, 6.71], [0.0, 7.84, 6.71], [-0.98, 1.63, 8.72], [0.98, 8.82, 8.72], [-1.63, 4.24, 8.72], [1.63, 6.21, 8.72], [0.0, 5.23, 10.69], [2.61, 7.84, 10.69], [-0.0, 7.84, 10.7], [2.61, 5.23, 10.69], [-3.6, 4.25, 12.67], [3.59, 6.2, 12.67], [0.97, 6.86, 12.67], [-0.97, 3.6, 12.67], [-2.61, 2.61, 14.64], [0.0, 5.23, 14.69], [2.57, 5.27, 14.64], [0.04, 7.87, 14.64], [-0.96, 1.64, 16.67], [0.95, 8.82, 16.67], [-1.64, 4.27, 16.66], [1.64, 6.19, 16.67], [-2.1, 4.19, 29.13], [-3.14, 6.28, 28.07], [-1.58, 5.76, 26.07], [-3.67, 4.72, 25.01], [-3.14, 6.29, 23.02], [-2.1, 4.19, 21.95], [-0.53, 3.71, 19.96], [-2.62, 2.62, 18.78], [1.04, 3.14, 29.13], [-0.01, 5.23, 28.07], [1.56, 4.71, 26.07], [-0.53, 3.67, 25.01], [-0.01, 5.24, 23.03], [1.03, 3.15, 21.97], [2.61, 2.62, 20.03], [0.52, 1.64, 18.9], [2.08, 6.28, 29.13], [1.04, 8.37, 28.07], [-2.62, 2.62, 26.07], [0.51, 6.81, 25.01], [1.04, 8.37, 23.02], [2.09, 6.28, 21.95], [3.69, 5.78, 19.99], [1.65, 4.71, 18.88], [5.22, 5.23, 29.13], [-1.05, 2.1, 28.07], [0.51, 1.58, 26.07], [3.65, 5.76, 25.01], [-1.06, 2.1, 23.02], [-0.01, 0.01, 21.97], [-3.71, 4.69, 19.99], [-0.53, 8.84, 18.9], [-1.06, 7.32, 29.13], [3.13, 4.19, 28.07], [-0.53, 8.9, 26.07], [2.61, 2.62, 25.01], [3.13, 4.19, 23.02], [-1.04, 7.32, 21.97], [0.52, 6.76, 19.96], [-1.67, 5.76, 18.88]], "relaxed_positions_A": [[-2.61, 7.84, 6.74], [-0.0, 10.45, 6.74], [-2.61, 5.23, 6.71], [0.0, 2.61, 6.71], [-0.98, 6.86, 8.72], [0.98, 3.59, 8.72], [3.59, 4.24, 8.72], [-3.59, 6.21, 8.72], [-5.22, 5.23, 10.69], [-2.61, 7.84, 10.69], [-0.0, 2.61, 10.7], [-2.62, 5.23, 10.69], [1.66, 4.26, 12.68], [-1.65, 6.19, 12.68], [0.97, 1.65, 12.68], [-0.97, 8.8, 12.68], [-2.61, 7.84, 14.73], [5.23, 5.23, 14.67], [-2.59, 5.19, 14.65], [-0.04, 2.59, 14.65], [-0.95, 6.91, 16.68], [0.95, 3.55, 16.68], [3.55, 4.27, 16.66], [-3.55, 6.19, 16.66], [-2.61, 2.61, 6.74], [-0.0, 5.22, 6.74], [2.62, 5.23, 6.71], [0.0, 7.84, 6.71], [-0.98, 1.63, 8.72], [0.98, 8.82, 8.72], [-1.63, 4.24, 8.72], [1.63, 6.21, 8.72], [0.0, 5.23, 10.69], [2.61, 7.84, 10.69], [-0.0, 7.84, 10.7], [2.61, 5.23, 10.69], [-3.58, 4.26, 12.67], [3.58, 6.19, 12.67], [0.97, 6.87, 12.67], [-0.96, 3.58, 12.67], [-2.61, 2.61, 14.67], [-0.0, 5.23, 14.68], [2.58, 5.27, 14.65], [0.04, 7.87, 14.65], [-0.96, 1.63, 16.67], [0.96, 8.83, 16.67], [-1.63, 4.28, 16.67], [1.63, 6.18, 16.67], [-2.1, 4.18, 29.23], [-3.14, 6.27, 28.17], [-1.57, 5.76, 26.17], [-3.66, 4.71, 25.1], [-3.14, 6.28, 23.1], [-2.1, 4.2, 22.02], [-0.53, 3.71, 20.0], [-2.62, 2.62, 18.82], [1.04, 3.14, 29.23], [-0.0, 5.23, 28.17], [1.57, 4.71, 26.17], [-0.53, 3.67, 25.1], [-0.0, 5.23, 23.1], [1.03, 3.15, 22.03], [2.61, 2.62, 20.05], [0.52, 1.64, 18.91], [2.09, 6.27, 29.23], [1.04, 8.36, 28.17], [-2.62, 2.62, 26.17], [0.52, 6.8, 25.1], [1.05, 8.36, 23.1], [2.09, 6.27, 22.02], [3.7, 5.78, 20.01], [1.65, 4.7, 18.9], [5.22, 5.23, 29.23], [-1.05, 2.09, 28.17], [0.52, 1.57, 26.17], [3.66, 5.76, 25.1], [-1.06, 2.1, 23.1], [-0.0, 0.01, 22.03], [-3.71, 4.69, 20.01], [-0.53, 8.83, 18.91], [-1.05, 7.32, 29.23], [3.13, 4.18, 28.17], [-0.53, 8.89, 26.17], [2.61, 2.62, 25.1], [3.13, 4.19, 23.1], [-1.04, 7.32, 22.03], [0.53, 6.75, 20.0], [-1.65, 5.76, 18.9]], "largest_force_eV_per_A": 0.015}, "notes_on_the_results": {"warnings": ["Alone, the slab of NbAs has rearranged, moving an atom of Nb by 2.1 Å. Its bare levels are that slab's, and the work is measured against it.", "The new slab is one more start, and not a search of the face's reconstructions, and the second joined cell is one more placing. A lower joined cell would have a higher work, and could have another line-up and dipole. The comparison with measurements had each search's own bare slabs and joined cell, so it doesn't test a work that is found this way.", "The pairs of endings were ranked before this one was started again, and another could come first if it were too. The standard errors don't allow for that."]}, "run_times": ["structure search with the learned potential PET-MAD and D3 (88 atoms): 211 s on 16 vCPUs (AMD EPYC).", "r²SCAN+rVV10 relaxation of a slab in our DFT code, 5 runs (40 to 88 atoms): 43 to 233 s each on 16 vCPUs (AMD EPYC, Intel Xeon).", "r²SCAN+rVV10 single point of a slab in our DFT code, 5 runs (40 to 88 atoms): 33 to 133 s each on 16 vCPUs (AMD EPYC, Intel Xeon).", "r²SCAN+rVV10 single point of a slab in our DFT code, 2 runs (88 atoms): 134 to 197 s each on 16 vCPUs (AMD EPYC, Intel Xeon).", "r²SCAN+rVV10 single point of a slab in our DFT code, 3 runs (40 to 48 atoms): 80 to 125 s each on 8 vCPUs (AMD EPYC, Intel Xeon).", "r²SCAN+rVV10 relaxation of a slab in our DFT code (40 atoms): 121 s on 8 vCPUs (Intel Xeon).", "search of a film's placings with the learned potential PET-MAD and D3 (88 atoms): 55 s on 16 vCPUs (Intel Xeon).", "r²SCAN+rVV10 relaxation of a slab in our DFT code (88 atoms): 163 s on 16 vCPUs (AMD EPYC)."]}